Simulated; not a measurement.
{"property": "core-level binding energies and their shifts (XPS)", "surface": "bare Mo(110)", "species": "C2H4 (ethylene), after a reaction on the surface. It is split into C2H2 (bonded to the surface's Mo) and 2 × H (bonded to the surface's Mo). Within the adsorbate 2 C–H bonds opened.", "structure_from": "r²SCAN+rVV10 in our DFT code relaxed it, after a search with a learned potential. That search was for the whole adsorbate and met this product on the way, so other products may lie lower, and the barrier to it wasn't calculated. In that functional it lies at -3.36 eV from the clean slab and the free adsorbate.", "series": ["Core levels of the products of the adsorption of the C2 hydrocarbons on bare Mo(110), changing the order of the C–C bond", "Core levels of the products of the adsorption of C2H4 on the close-packed faces of bare metals, changing the metal", "Core levels of the products of the adsorption of C2H4 on the metals, nitrides and oxides that meet in selective deposition, changing the surface"], "slab": "The slab was cut from the bulk crystal, with 4 atomic layers. The lowest 2 are held at the bulk's places. Here its cell has 64 Mo, 2 C and 4 H in all, on 1.12 nm², which makes 0.89 of the added species per nm².", "definition": "A binding energy is the energy that takes one electron out of that atom's core shell, with the other electrons relaxed and the nuclei held, as in the main line of an X-ray photoelectron spectrum (XPS). It counts from the Fermi level. For a shift from a gas, the clean face's work function is added. A shift is this line less the other, so that a positive one is a higher binding energy. Its initial-state part is the change in the depth of the shell's Kohn–Sham level without a hole, and its final-state part is the rest, which is negative where the hole is better screened. Satellites, multiplets and vibrations are left out.", "method": "Plane-wave PAW DFT in VASP 6.6.1, in r²SCAN, RPBE and PBEsol, all on that one structure, with a cutoff of 450 eV, real-space projectors, Gaussian smearing of 0.15 eV, a Γ-centred 3×3 mesh, and the Coulomb kernel cut off across the vacuum. The PAW files are Mo_sv, C and H. Each energy is the difference of two self-consistent total energies, with and without the hole (ΔSCF). The hole is spherical and has no spin, and the rest of the core is frozen. The runs have no spin. The electron goes to the Fermi level. Our own classical correction, for a charge and its mirror image with the calculated dipole, takes out the repulsion of the hole's periodic images. Charges are Bader's, from critic2, and count the hole's own. They're only a rough guide to a shift, since a hole makes its atom's basin swell, and the border between two atoms of one element moves easily. So a species' gain of Bader electrons overstates what the hole draws from the slab, most of all where its atom is bonded to the surface. A bond here is a distance within about 0.4 Å of the sum of two covalent radii.", "scale": "The calculation gives only differences, so each functional is made to match one measured line of each element, which no shift depends on: C 1s at 290.84 eV in CH4 gas (as given by Wang and Chong, 2025); Mo 3d5/2 at 227.9 eV from the Fermi level in molybdenum (as given by the X-Ray Data Booklet).", "known_errors": "Our lab check was on faces of metals, clean and with atoms or small molecules. r²SCAN missed 19 measured shifts of the substrate's own top atoms by 0.07 eV on average, or 20% of their mean size (RPBE by 0.06 eV and PBEsol by 0.06 eV), and by 0.1 at most, and had the right sign in 15 of the 15 of 0.2 eV or more. It missed 34 binding energies by 0.20 eV on average, or 0.05% (RPBE by 0.26 eV and PBEsol by 0.27 eV), and by 0.7 at most. In a change of those from one species or surface to another it missed by 0.29 eV, or 23% of the changes' mean size. That met our own marks. On the molecules by which we chose the PAW files, r²SCAN's shifts differed on average from those of all-electron PySCF, whose whole core relaxes, by 0.05 eV for C (1%; 10 molecules; 0.03 eV in the final-state part alone) and 0.17 eV for Mo (3%; 4 molecules; 0.04 eV in the final-state part alone). In tests on Al, Cu or Ru, a line moved by 0.02 eV on average and 0.07 at most with the holes twice as far apart, at the same coverage (6 holes, in PBEsol); by 0.01 eV on average and 0.02 at most with a finer k-mesh (6 holes, in PBEsol); by 0.04 eV on average and 0.14 at most with a cutoff of 600 eV and exact projectors (6 holes, in r²SCAN). At the top of a tall species the holes' distance moved one by 0.11 eV. No thicker slab of a metal was tested. No shift of a surface species from a free molecule was checked against measurements, and such a one also has the error of the face's vacuum level. The lines are for this coverage, and include the field of the species in the other cells. In three PBEsol tests outside metals, a quarter of the coverage moved a line by 0.14 to 0.37 eV, or 14 to 27% of the species' change to the vacuum level. A line also depends on its structure: bonds 0.02 Å shorter moved one molecule's Hf 4f by 0.22 eV.", "substrate": {"about": "Its own lines are of a hole in a supercell of 64 atoms of the bulk crystal, at the slab's calculated lattice. The scales' crystals have lattices of their own, so even a pure metal's line can differ a little from the one that sets its scale.", "binding_energy_eV": {"Mo 3d5/2": {"r²SCAN": 227.9, "RPBE": 227.9, "PBEsol": 227.9}}, "clean_face's_work_function_eV": {"r²SCAN": 4.63, "RPBE": 4.45, "PBEsol": 4.74}, "work_function_with_the_species_in_r²SCAN_eV": 4.34}, "lines": [{"line": "C 1s", "atom": "C1", "which_is": "C in C2H2, bonded to H and C, and to 3 Mo of the surface", "atoms_like_it_with_itself": 2, "bond_lengths_ang": {"H": [1.09], "C": [1.45], "surface Mo": [2.19, 2.23, 2.27]}, "height_over_the_clean_face's_outermost_heavy_atom_ang": 1.5, "binding_energy_eV": {"r²SCAN": 283.63, "RPBE": 283.71, "PBEsol": 283.87}, "shifts": [{"from": "free C2H4's C bonded to 2 H and C", "eV": {"r²SCAN": -2.57, "RPBE": -2.65, "PBEsol": -2.32}, "initial-state_part_in_r²SCAN_eV": 1.48, "final-state_part_in_r²SCAN_eV": -4.05}], "in_r²SCAN": {"bader_charge_without_and_with_the_hole_e": [-0.71, -1.34], "species'_gain_of_bader_electrons_with_the_hole": 0.9, "correction_for_the_hole's_images_already_included_eV": 0.0}}, {"line": "Mo 3d5/2", "atom": "Mo2", "which_is": "surface Mo bonded to 10 Mo, and to 2 C of the species", "atoms_like_it_with_itself": 2, "bond_lengths_ang": {"Mo": "2.58 to 3.19", "species C": [2.19, 2.23]}, "height_over_the_clean_face's_outermost_heavy_atom_ang": 0.0, "binding_energy_eV": {"r²SCAN": 227.74, "RPBE": 227.73, "PBEsol": 227.72}, "shifts": [{"from": "the substrate's own line", "eV": {"r²SCAN": -0.16, "RPBE": -0.17, "PBEsol": -0.18}, "initial-state_part_in_r²SCAN_eV": -0.08, "final-state_part_in_r²SCAN_eV": -0.08}], "in_r²SCAN": {"bader_charge_without_and_with_the_hole_e": [0.33, -0.13], "correction_for_the_hole's_images_already_included_eV": 0.0}}, {"line": "Mo 3d5/2", "atom": "Mo3", "which_is": "surface Mo bonded to H and 10 Mo", "atoms_like_it_with_itself": 4, "bond_lengths_ang": {"H": [2.06], "Mo": "2.63 to 3.18"}, "height_over_the_clean_face's_outermost_heavy_atom_ang": 0.0, "binding_energy_eV": {"r²SCAN": 227.72, "RPBE": 227.7, "PBEsol": 227.7}, "shifts": [{"from": "the substrate's own line", "eV": {"r²SCAN": -0.18, "RPBE": -0.2, "PBEsol": -0.2}, "initial-state_part_in_r²SCAN_eV": -0.03, "final-state_part_in_r²SCAN_eV": -0.15}], "in_r²SCAN": {"bader_charge_without_and_with_the_hole_e": [0.11, -0.32], "correction_for_the_hole's_images_already_included_eV": 0.0}}, {"line": "Mo 3d5/2", "atom": "Mo4", "which_is": "surface Mo bonded to H and 10 Mo, and to C of the species", "atoms_like_it_with_itself": 2, "bond_lengths_ang": {"H": [1.94], "Mo": "2.65 to 3.20", "species C": [2.27]}, "height_over_the_clean_face's_outermost_heavy_atom_ang": 0.1, "binding_energy_eV": {"r²SCAN": 227.98, "RPBE": 227.94, "PBEsol": 227.94}, "shifts": [{"from": "the substrate's own line", "eV": {"r²SCAN": 0.08, "RPBE": 0.05, "PBEsol": 0.04}, "initial-state_part_in_r²SCAN_eV": 0.2, "final-state_part_in_r²SCAN_eV": -0.12}], "in_r²SCAN": {"bader_charge_without_and_with_the_hole_e": [0.38, -0.07], "correction_for_the_hole's_images_already_included_eV": 0.0}}], "agreement_of_the_functionals": {"shifts_whose_sign_they_agree_on": 3, "shifts_whose_sign_they_disagree_on": 0, "other_shifts_within_0.1_eV_of_zero_in_one_or_more": 1, "their_mean_span": "0.10 eV, or 14% of the shifts' mean size"}, "clean_face's_top_atoms'_binding_energies_in_r²SCAN_eV": ["Mo bonded to 10 Mo, 0.0 Å deep: 227.71", "Mo bonded to 14 Mo, 2.1 Å deep: 228.03"], "structure": {"about": "In Å, with z along the outward normal. The atoms with lines are numbered, and the rest of the species and the slab's nearest atoms follow.", "cell_ang": [[10.891, 0.0, 0.0], [-3.63, 10.268, 0.0], [0.0, 0.0, 20.0]], "atoms": ["C1 0.00 0.00 0.00", "Mo2 1.21 -1.11 -1.46", "Mo3 -2.62 1.62 -1.48", "Mo4 -1.50 -0.95 -1.41", "C 1.33 0.57 0.00", "H 1.81 0.75 0.97", "H -0.48 -0.17 0.96", "H -2.90 -0.09 -0.38", "Mo 0.13 1.68 -1.46", "Mo 2.84 1.52 -1.41", "Mo 2.05 -3.55 -1.51", "Mo -3.43 4.12 -1.50", "Mo -0.69 0.27 -3.62", "Mo -3.41 0.28 -3.63", "Mo -5.27 1.58 -1.48", "Mo -1.61 2.86 -3.65", "Mo 0.21 -2.30 -3.66", "Mo 2.03 0.29 -3.62", "Mo 3.96 -1.05 -1.48", "Mo -0.67 -3.58 -1.53", "Mo -2.51 -2.28 -3.64", "Mo -4.28 -1.01 -1.48", "H 4.24 0.66 -0.38", "Mo -4.32 2.86 -3.66", "Mo 2.95 -2.29 -3.65", "Mo -0.71 4.12 -1.51", "Mo -3.37 -3.54 -1.51"]}, "run_times": ["the ground state of a slab in VASP, in PBEsol and then RPBE and then r²SCAN (70 atoms): 1,463 s on 16 vCPUs (AMD EPYC).", "a core hole of a slab in VASP, in PBEsol and then RPBE and then r²SCAN, 4 runs (70 atoms): 1,835 to 4,186 s each on 16 vCPUs (AMD EPYC, Intel Xeon)."]}